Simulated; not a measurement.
{"material": "amorphous Zr₅₂Y₄₈ oxide", "family": "amorphous high-κ oxides", "design": {"base": "Y", "second": "Zr", "second_percent": 52, "third": null, "third_percent": 0, "fourth": null, "fourth_percent": 0, "nitrogen": 0}, "nominal_atomic_percent": {"O": 63.77, "Y": 17.39, "Zr": 18.84}, "method": "One cell of this glass, which learned potentials quenched from the melt and DFT then relaxed. One cell's values scatter about the glass's. Springs kept the hot anions from pairing. So fast a quench leaves more disorder than a real glass has, and the composition may really crystallise or unmix. VASP then calculated the cells in r²SCAN+rVV10 at one k-point, without spin. A cell counts as relaxed if no force is over 0.15 eV/Å. A learned potential proposes how the ions follow a strain or a field, and directions in which it slides are pinned. That can leave one cell's modulus a fifth too high. The moduli are Voigt's averages, an upper bound. Neighbours are counted within 1.32 times the cation's usual distance to its three nearest anions, and their means are over the cations. The mean bond length averages each kind of bond's median. The formation energy is from the elements' crystals and molecules, whose runs had their own cutoff and k-meshes, with no correction. The electrons' responses are plain r²SCAN's. The spectrum is of independent electrons on a finer mesh, with the empty bands raised by HSE06's shift. Tauc's line is fitted where α is 30,000 to 200,000 per cm, and no gap is given where it ends well below the cells' lowest transitions. The index is at 633 nm, from ε∞ in a finite field, with that spectrum's dispersion.", "check_against_measurements": {"summary": "Against measurements on dense films and bulk glasses of oxides and oxynitrides, this method's mean error, and its root-mean-square error in a change, were: density 1% low and 5% (45 cases); Young's modulus 18% low and 21% (29 cases); index 1% high and 3% (34 cases); dielectric constant κ 3% low and 37% (76 cases); Tauc gap 13% low and 23% (31 cases, and 1 with no value). Over amorphous materials of all sorts, they were 1% high and 2% for 50 bond lengths, and 1% high and 13% for 53 coordination numbers. No formation energy or thermal conductivity was compared.", "properties": {"density": {"bar": "met", "least_change_taken_as_resolved": "12%"}, "Young's modulus": {"bar": "missed, with an error in a change of 21% (23% among films), against a bar of 11% and 64% for predicting no change", "least_change_taken_as_resolved": "26%"}, "refractive index": {"bar": "missed, with an error in a change of 4.1% among films, against a bar of 3.5% and 19% for predicting no change", "least_change_taken_as_resolved": "7%"}, "dielectric constant κ": {"bar": "missed, with an error in a change of 37% (45% among films), against a bar of 15% and 90% for predicting no change", "least_change_taken_as_resolved": "57%"}, "Tauc gap": {"bar": "missed, with an error in a change of 23%, against a bar of 9% and 39% for predicting no change", "least_change_taken_as_resolved": "26%"}, "mean bond length": {"bar": "missed, with an error in a change of 2.7% among films, against a bar of 2% and 22% for predicting no change", "least_change_taken_as_resolved": "4%"}, "mean coordination number": {"bar": "missed, with an error in a change of 13% (15% among films), against a bar of 10% and 69% for predicting no change", "least_change_taken_as_resolved": "17%"}}}, "known_limit": "In the comparison with measurements, five of nine films with much La or Zr had a calculated κ of 1.6 to 1.8 times the measured one, though two of LaLuO₃ had a third too little. So a rise in κ that comes from adding either may not be real.", "atoms_in_the_cell": {"O": 65, "Y": 18, "Zr": 19}, "density_g_per_cm3": 5.249, "youngs_modulus_gpa": 120.81, "mean_coordination": 6.351, "mean_bond_length_angstrom": 2.213, "formation_energy_ev_per_atom": -3.754, "bulk_modulus_gpa": 117.13, "shear_modulus_gpa": 45.482, "failures": [], "structure_from_the_learned_potential": {"cubic_cell_side_angstrom": 11.161, "positions_angstrom": {"O": [[10.88, 2.422, 0.351], [9.459, 1.068, 6.895], [4.195, 8.639, 1.825], [6.555, 6.605, 6.758], [8.922, 0.125, 1.39], [1.236, 8.638, 3.533], [4.66, 4.524, 6.611], [2.536, 0.446, 10.578], [0.571, 3.586, 5.871], [9.346, 5.764, 5.09], [4.547, 4.899, 2.369], [0.387, 7.062, 6.208], [2.501, 5.492, 5.441], [1.529, 4.251, 3.015], [7.64, 2.379, 0.074], [6.747, 7.256, 9.708], [2.143, 3.026, 10.986], [3.04, 0.347, 4.37], [9.816, 3.102, 8.687], [0.213, 10.748, 0.172], [7.002, 4.55, 9.466], [9.329, 7.826, 10.553], [5.157, 2.585, 4.567], [4.244, 6.552, 10.532], [7.193, 9.621, 0.88], [4.588, 8.226, 7.57], [9.555, 5.092, 0.059], [2.092, 8.785, 10.807], [3.051, 10.426, 8.331], [10.193, 6.311, 2.871], [7.827, 7.994, 4.003], [7.078, 2.907, 6.785], [9.509, 8.716, 6.697], [0.252, 1.012, 2.709], [8.229, 11.119, 9.852], [7.184, 6.304, 1.394], [0.632, 0.896, 5.614], [4.661, 0.459, 6.844], [2.896, 2.369, 6.108], [2.933, 5.959, 8.218], [5.041, 9.537, 10.287], [2.823, 2.194, 2.182], [4.242, 7.606, 4.716], [2.36, 10.592, 2.04], [4.627, 3.361, 0.245], [1.01, 0.667, 8.115], [7.877, 0.457, 4.74], [6.742, 9.856, 7.232], [10.264, 8.786, 1.542], [1.489, 8.327, 8.37], [4.783, 0.509, 0.795], [3.969, 2.93, 8.426], [6.774, 1.245, 2.387], [6.852, 4.997, 4.521], [7.954, 3.941, 2.437], [0.331, 6.352, 9.602], [10.445, 9.6, 9.075], [1.697, 5.7, 0.482], [2.573, 9.517, 5.732], [9.58, 2.498, 4.02], [5.792, 1.1, 9.538], [1.246, 3.522, 8.397], [5.348, 10.09, 3.841], [9.24, 6.133, 8.101], [9.959, 10.095, 3.899]], "Y": [[2.646, 7.534, 6.524], [4.628, 5.361, 4.512], [7.952, 5.092, 6.558], [0.382, 5.301, 4.581], [0.169, 4.088, 10.162], [7.62, 10.182, 3.074], [8.726, 10.399, 7.787], [9.286, 2.25, 1.706], [5.862, 7.808, 0.455], [7.314, 2.642, 4.205], [7.774, 2.467, 9.014], [10.059, 8.042, 4.73], [6.166, 8.395, 5.68], [10.789, 6.767, 0.823], [6.495, 4.235, 0.799], [5.252, 6.139, 8.498], [1.651, 2.228, 4.128], [4.629, 1.047, 3.005]], "Zr": [[3.367, 9.37, 3.781], [5.067, 2.439, 6.632], [10.721, 7.608, 8.016], [2.577, 4.194, 7.065], [1.26, 10.223, 9.39], [0.345, 10.041, 2.444], [5.049, 10.048, 8.335], [2.58, 0.219, 6.491], [6.795, 0.462, 0.276], [1.336, 1.379, 0.863], [8.169, 5.903, 3.21], [9.86, 0.743, 4.857], [11.149, 2.252, 7.371], [2.339, 6.903, 9.985], [2.898, 4.233, 1.459], [8.379, 6.141, 9.894], [9.429, 9.847, 11.078], [3.568, 9.961, 0.495], [3.979, 2.004, 10.167]]}}, "structure_relaxed_by_dft": {"cubic_cell_side_angstrom": 11.143, "positions_angstrom": {"O": [[10.861, 2.408, 0.337], [9.436, 1.082, 6.875], [4.175, 8.614, 1.831], [6.554, 6.581, 6.743], [8.899, 0.141, 1.392], [1.227, 8.613, 3.503], [4.658, 4.516, 6.611], [2.523, 0.429, 10.562], [0.575, 3.589, 5.872], [9.334, 5.765, 5.081], [4.575, 4.893, 2.36], [0.394, 7.046, 6.192], [2.509, 5.48, 5.433], [1.566, 4.26, 3.015], [7.625, 2.381, 0.057], [6.732, 7.248, 9.693], [2.149, 3.01, 10.967], [3.028, 0.346, 4.364], [9.791, 3.132, 8.652], [0.203, 10.73, 0.188], [6.987, 4.546, 9.446], [9.309, 7.809, 10.544], [5.124, 2.603, 4.55], [4.239, 6.509, 10.541], [7.192, 9.606, 0.864], [4.586, 8.219, 7.558], [9.55, 5.079, 0.075], [2.056, 8.749, 10.827], [3.043, 10.414, 8.326], [10.179, 6.303, 2.868], [7.804, 7.982, 3.983], [7.059, 2.893, 6.776], [9.508, 8.715, 6.671], [0.243, 1.029, 2.72], [8.23, 11.127, 9.825], [7.194, 6.297, 1.371], [0.631, 0.905, 5.612], [4.65, 0.447, 6.821], [2.891, 2.357, 6.109], [2.93, 5.939, 8.211], [5.022, 9.512, 10.281], [2.823, 2.193, 2.179], [4.238, 7.6, 4.713], [2.354, 10.594, 2.039], [4.628, 3.335, 0.251], [0.975, 0.638, 8.105], [7.867, 0.47, 4.721], [6.74, 9.84, 7.235], [10.211, 8.776, 1.561], [1.5, 8.313, 8.361], [4.766, 0.503, 0.789], [3.974, 2.922, 8.417], [6.762, 1.267, 2.371], [6.856, 4.978, 4.529], [7.929, 3.943, 2.425], [0.333, 6.341, 9.585], [10.418, 9.57, 9.071], [1.686, 5.67, 0.47], [2.546, 9.498, 5.718], [9.561, 2.533, 4.017], [5.772, 1.062, 9.504], [1.262, 3.478, 8.398], [5.341, 10.087, 3.811], [9.219, 6.144, 8.088], [9.944, 10.088, 3.895]], "Y": [[2.651, 7.518, 6.514], [4.63, 5.338, 4.508], [7.967, 5.068, 6.558], [0.388, 5.292, 4.576], [0.178, 4.08, 10.148], [7.606, 10.158, 3.068], [8.72, 10.388, 7.76], [9.262, 2.271, 1.691], [5.855, 7.79, 0.466], [7.292, 2.644, 4.194], [7.768, 2.444, 8.985], [10.054, 8.029, 4.707], [6.152, 8.378, 5.692], [10.785, 6.767, 0.83], [6.484, 4.239, 0.781], [5.257, 6.112, 8.485], [1.669, 2.234, 4.125], [4.623, 1.044, 2.994]], "Zr": [[3.353, 9.359, 3.771], [5.053, 2.43, 6.621], [10.706, 7.603, 8.001], [2.579, 4.188, 7.064], [1.248, 10.195, 9.383], [0.332, 10.036, 2.432], [5.047, 10.057, 8.33], [2.56, 0.21, 6.48], [6.783, 0.468, 0.276], [1.332, 1.373, 0.87], [8.157, 5.896, 3.208], [9.85, 0.764, 4.833], [11.133, 2.251, 7.358], [2.336, 6.885, 9.974], [2.917, 4.232, 1.443], [8.367, 6.129, 9.89], [9.398, 9.833, 11.064], [3.551, 9.93, 0.497], [3.958, 1.983, 10.151]]}}, "run_times": ["melt and quench on the learned potential PET-MAD-S 1.6 (with VASP's single points, to correct its pressure), 6 runs (97 to 102 atoms): 6,747 to 11,635 s each on 4 vCPUs (AMD EPYC).", "r²SCAN+rVV10 relaxation in VASP, 5 runs (102 atoms): 287 to 593 s each on 16 vCPUs (AMD EPYC, Intel Xeon).", "r²SCAN response to a field in VASP, 3 runs (102 atoms): 1,198 to 3,186 s each on 16 vCPUs (AMD EPYC, Intel Xeon).", "r²SCAN+rVV10 force constants in VASP, 3 runs (102 atoms): 545 to 573 s each on 16 vCPUs (AMD EPYC, Intel Xeon).", "r²SCAN+rVV10 elastic constants in VASP, 5 runs (102 atoms): 732 to 1,770 s each on 16 vCPUs (AMD EPYC, Intel Xeon).", "HSE06 levels in VASP, 3 runs (102 atoms): 425 to 452 s each on 16 vCPUs (AMD EPYC).", "r²SCAN optical spectrum in VASP, 3 runs (102 atoms): 1,062 to 1,167 s each on 16 vCPUs (AMD EPYC)."]}